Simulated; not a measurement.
{"material": "ErSb on AlN(0001)", "family": "contacts to nitride semiconductors", "design": {"semiconductor": "AlN", "face": "(0001)", "contact": "ErSb"}, "name": "ErSb on AlN(0001)", "semiconductor": "AlN", "semiconductor_face": "(0001)", "contact": "ErSb", "contact_structure": "rock salt", "contact_space_group": "Fm-3m", "spin": "none, so any magnetic order is left out", "terminating_element": null, "segregated_element": null, "method": "Periodic cells of alternating semiconductor and contact, each with two interfaces and its own orientation of the contact, which takes the strain. The learned potential PET-MAD chose each cell's endings and arrangement. Our DFT code then relaxed all but the semiconductor's middle in r²SCAN (PAW, 480 eV). A barrier joins r²SCAN's Fermi level to the bulk's HSE06 band edges through the electrostatic potential in that middle, with spin–orbit coupling in the valence edge. It is the named face's, and the interface energy is the mean of that face's and the opposite one's. The interface energy is against the bulk semiconductor and the strained contact, whose strain energy is the learned potential's, at the chemical potentials given, which are in the middle of any range that is left free, and against the pure element for any added atoms. That with no reservoir has each cell at the potentials that favour it least, of those that the two crystals allow. A relaxation has settled once its forces are under 0.12 eV/Å and the next step promises under 0.03 eV, or once they are under 0.35 eV/Å and two steps have gained under 0.03 eV.", "check_against_measurements": {"summary": "This method failed its comparison with measurements on such contacts. Against published electron barriers of 13 contacts on GaN and AlN, it was 1.16 eV off (root mean square), though studies of n-type and p-type layers differ by more than that among themselves. Within one study, the difference between two contacts was 1.00 eV off, which is worse than the 0.42 eV of predicting none. AlGaN₂, BN, most compounds and interface energies are unchecked. That comparison came before the search was made to favour stoichiometric faces, and a rerun of most of its cases was still worse than predicting none. The calculated gaps of GaN and AlN are 3.15 and 5.61 eV, against a measured 3.43 (Liu et al., MRS Proceedings) and 6.02 (Physical Review B 82, 075208, 2010). So these values are this method's, and aren't known to be a real contact's.", "properties": {}}, "known_limit": "Where our DFT code holds a lanthanide's 4f shell in the core, it uses pslibrary's PAW files with an added f projector. That projector was set by agreement with VASP, so a repeat in VASP isn't wholly independent.", "notes": ["with one cell, the barrier is that of the arrangement found, and another search could give a different one", "on this polar face the barrier is rough, as the potential's slope in the semiconductor's middle is followed in a straight line to the face", "the 4f electrons of Er are held in the core, as for a trivalent atom", "every interface is clean and at 0 K; the search lets the outer 3 to 4 Å of each crystal mix, which for a reactive metal can take up most or all of the contact, as that may be only 11 Å thick", "the search is short and can miss the lowest arrangement, and the barriers have no image lowering or band bending", "the k-mesh is shifted to leave out the zone's centre, so states at a band's very edge aren't sampled; a negative barrier means that the Fermi level lies in the band, and its size is rough", "VASP supplied the band edges' small steps from the k-mesh to the true extrema, and the spin–orbit shift", "the learned potential was given Y in place of Er", "in choosing the cells, any more or less N than a stoichiometric face has was priced at whichever end of the semiconductor's range of chemical potentials favours it least", "the search could add or remove outer atoms, so the element that meets the contact needn't be the one that usually ends this face"], "electron_barrier_eV": 2.45, "hole_barrier_eV": 3.16, "hse06_band_gap_eV": 5.61, "interface_energy_J_per_m2": 1.56, "interface_energy_with_no_reservoir_J_per_m2": 1.56, "values_are": "means over the cells", "cells_without_a_result": 0, "barrier_standard_error_eV": 0.27, "barrier_standard_error_is": "from the 0.27 eV by which such a contact's cells usually scatter", "chemical_potentials_against_the_elements_eV": {"Al": -1.63, "N": -1.63, "Er": -1.34, "Sb": -1.34}, "cells": [{"contact_face": "(111)", "contact_strains_percent": [-5.3, -5.3], "area_angstrom2": 58.5, "formula": "Al63Er16N63Sb16", "electron_barrier_eV": 2.45, "hole_barrier_eV": 3.16, "interface_energy_J_per_m2": 1.56, "rough_electron_barrier_at_the_opposite_face_eV": 2.01, "k_mesh": [4, 4, 1], "largest_force_eV_per_angstrom": 0.041, "relaxation_settled": true, "thickest_mixed_layer_angstrom": 0.0, "contact_atoms": 32, "contact_atoms_over_3.6_angstrom_from_the_semiconductors": 24, "structure_from_the_learned_potential": {"lattice_angstrom": [[-1.553, 8.069, 0.0], [-6.212, -5.38, 0.0], [-0.042, 0.048, 38.243]], "species": ["Sb", "Sb", "Sb", "Sb", "Er", "Er", "Er", "Er", "N", "N", "N", "N", "N", "N", "N", "Al", "Al", "Al", "Al", "Al", "Al", "Al", "N", "N", "N", "N", "N", "N", "N", "Al", "Al", "Al", "Al", "Al", "Al", "Al", "N", "N", "N", "N", "N", "N", "N", "Al", "Al", "Al", "Al", "Al", "Al", "Al", "N", "N", "N", "N", "N", "N", "N", "Al", "Al", "Al", "Al", "Al", "Al", "Al", "N", "N", "N", "N", "N", "N", "N", "Al", "Al", "Al", "Al", "Al", "Al", "Al", "N", "N", "N", "N", "N", "N", "N", "Al", "Al", "Al", "Al", "Al", "Al", "Al", "N", "N", "N", "N", "N", "N", "N", "Al", "Al", "Al", "Al", "Al", "Al", "Al", "N", "N", "N", "N", "N", "N", "N", "Al", "Al", "Al", "Al", "Al", "Al", "Al", "N", "N", "N", "N", "N", "N", "N", "Al", "Al", "Al", "Al", "Al", "Al", "Al", "Sb", "Sb", "Sb", "Sb", "Er", "Er", "Er", "Er", "Sb", "Sb", "Sb", "Sb", "Er", "Er", "Er", "Er", "Sb", "Sb", "Sb", "Sb", "Er", "Er", "Er", "Er"], "cartesian_positions_angstrom": [[-4.607, 4.441, -14.144], [-3.792, 0.489, -14.138], [-0.669, 2.963, -14.116], [-1.615, 7.113, -14.107], [-6.164, -0.079, -12.499], [-3.04, 2.784, -12.178], [-2.456, -1.427, -12.157], [-5.23, -4.217, -12.133], [-4.63, 2.674, -10.418], [-4.687, -2.721, -10.408], [-3.112, 5.426, -10.384], [-3.059, -0.07, -10.304], [-6.171, -5.309, -10.291], [-1.647, 2.686, -10.292], [-6.21, -0.01, -10.273], [-4.653, 4.48, -9.719], [-4.651, -0.932, -9.694], [-6.188, 1.798, -9.691], [-1.583, 4.495, -9.692], [-6.293, -3.526, -9.606], [-3.126, 1.696, -9.595], [-1.463, -0.857, -9.59], [-4.659, 4.48, -7.826], [-4.654, -0.912, -7.802], [-6.201, 1.8, -7.8], [-1.565, 4.486, -7.798], [-6.224, -3.568, -7.754], [-3.118, 1.773, -7.747], [-1.533, -0.894, -7.743], [-6.211, -0.003, -7.194], [-4.652, -2.69, -7.169], [-3.108, 5.371, -7.167], [-4.666, 2.694, -7.164], [-1.568, 2.704, -7.152], [-7.744, 2.697, -7.151], [-3.112, -0.021, -7.148], [-4.654, -2.692, -5.285], [-6.212, -0.002, -5.297], [-3.108, -0.006, -5.271], [-4.661, 2.694, -5.282], [0.006, 0.001, -5.273], [-1.557, 2.692, -5.274], [-3.11, 5.375, -5.284], [-6.211, -3.584, -4.672], [-1.552, 4.486, -4.673], [-4.663, -0.899, -4.672], [-6.21, 1.789, -4.672], [-1.551, -0.899, -4.672], [-3.109, 1.792, -4.672], [-4.66, 4.483, -4.668], [-6.212, -3.586, -2.781], [-1.553, 4.483, -2.781], [-4.659, -0.897, -2.781], [-6.212, 1.793, -2.781], [-1.553, -0.897, -2.781], [-3.106, 1.793, -2.781], [-4.659, 4.483, -2.781], [-4.659, -2.69, -2.193], [-6.212, 0.0, -2.193], [-3.106, 0.0, -2.193], [-4.659, 2.69, -2.193], [0.0, 0.0, -2.193], [-1.553, 2.69, -2.193], [-3.106, 5.38, -2.193], [-4.659, -2.69, -0.294], [-6.212, 0.0, -0.294], [-3.106, 0.0, -0.294], [-4.659, 2.69, -0.294], [0.0, 0.0, -0.294], [-1.553, 2.69, -0.294], [-3.106, 5.38, -0.294], [-6.212, -3.586, 0.294], [-1.553, 4.483, 0.294], [-4.659, -0.897, 0.294], [-6.212, 1.793, 0.294], [-1.553, -0.897, 0.294], [-3.106, 1.793, 0.294], [-4.659, 4.483, 0.294], [-6.212, -3.586, 2.193], [-1.553, 4.483, 2.193], [-4.659, -0.897, 2.193], [-6.212, 1.793, 2.193], [-1.553, -0.897, 2.193], [-3.106, 1.793, 2.193], [-4.659, 4.483, 2.193], [-4.659, -2.69, 2.781], [-6.212, 0.0, 2.781], [-3.106, 0.0, 2.781], [-4.659, 2.69, 2.781], [0.0, 0.0, 2.781], [-1.553, 2.69, 2.781], [-3.106, 5.38, 2.781], [-4.654, -2.689, 4.691], [-6.212, 0.0, 4.69], [-3.105, -0.002, 4.691], [-4.662, 2.694, 4.691], [0.002, 0.002, 4.691], [-1.556, 2.691, 4.69], [-3.108, 5.375, 4.691], [-6.21, -3.58, 5.255], [-1.553, 4.484, 5.262], [-4.66, -0.896, 5.262], [-6.211, 1.793, 5.262], [-1.549, -0.901, 5.255], [-3.112, 1.793, 5.255], [-4.659, 4.483, 5.276], [-3.124, 1.786, 7.166], [-1.536, -0.907, 7.167], [-6.21, -3.565, 7.168], [-1.55, 4.483, 7.18], [-6.212, 1.793, 7.18], [-4.658, -0.893, 7.18], [-4.658, 4.484, 7.21], [-6.208, -5.357, 7.712], [-1.574, 2.684, 7.715], [-3.088, -0.011, 7.714], [-6.212, 0.001, 7.744], [-4.662, -2.675, 7.754], [-4.667, 2.682, 7.757], [-3.092, 5.378, 7.755], [-6.202, -5.305, 9.617], [-3.047, -0.041, 9.618], [-1.62, 2.663, 9.62], [-6.212, 0.002, 9.68], [-3.069, 5.368, 9.704], [-4.663, -2.649, 9.702], [-4.69, 2.668, 9.706], [-4.659, 4.487, 10.245], [-6.244, -3.524, 10.237], [-1.484, -0.895, 10.238], [-3.142, 1.736, 10.249], [-4.63, -0.845, 10.264], [-1.524, 4.436, 10.269], [-6.27, 1.795, 10.268], [-0.718, 3.189, 12.629], [-3.952, 0.448, 12.632], [-1.534, 7.083, 12.631], [-4.653, 4.472, 12.843], [-5.473, -4.03, 14.571], [-3.094, 2.632, 14.572], [-2.29, -1.329, 14.58], [-6.206, -0.009, 14.661], [-5.431, 2.249, 16.516], [-2.339, 4.909, 16.516], [-4.64, -1.813, 16.517], [-1.548, 0.887, 16.532], [-0.77, 3.133, 18.4], [-3.882, 0.435, 18.399], [-1.544, 7.156, 18.396], [-4.653, 4.471, 18.401], [-6.207, -0.007, 20.312], [-3.116, 2.682, 20.311], [-5.423, -4.034, 20.305], [-2.318, -1.373, 20.31], [-1.548, 0.88, 22.135], [-4.643, -1.776, 22.191], [-2.299, 4.89, 22.204], [-5.467, 2.235, 22.196]]}, "structure_relaxed_in_r2scan": {"lattice_angstrom": [[-1.553, 8.069, 0.0], [-6.212, -5.38, 0.0], [-0.051, 0.03, 37.882]], "species": ["Sb", "Sb", "Sb", "Sb", "Er", "Er", "Er", "Er", "N", "N", "N", "N", "N", "N", "N", "Al", "Al", "Al", "Al", "Al", "Al", "Al", "N", "N", "N", "N", "N", "N", "N", "Al", "Al", "Al", "Al", "Al", "Al", "Al", "N", "N", "N", "N", "N", "N", "N", "Al", "Al", "Al", "Al", "Al", "Al", "Al", "N", "N", "N", "N", "N", "N", "N", "Al", "Al", "Al", "Al", "Al", "Al", "Al", "N", "N", "N", "N", "N", "N", "N", "Al", "Al", "Al", "Al", "Al", "Al", "Al", "N", "N", "N", "N", "N", "N", "N", "Al", "Al", "Al", "Al", "Al", "Al", "Al", "N", "N", "N", "N", "N", "N", "N", "Al", "Al", "Al", "Al", "Al", "Al", "Al", "N", "N", "N", "N", "N", "N", "N", "Al", "Al", "Al", "Al", "Al", "Al", "Al", "N", "N", "N", "N", "N", "N", "N", "Al", "Al", "Al", "Al", "Al", "Al", "Al", "Sb", "Sb", "Sb", "Sb", "Er", "Er", "Er", "Er", "Sb", "Sb", "Sb", "Sb", "Er", "Er", "Er", "Er", "Sb", "Sb", "Sb", "Sb", "Er", "Er", "Er", "Er"], "cartesian_positions_angstrom": [[-4.603, 4.445, -14.056], [-3.804, 0.484, -14.032], [-0.678, 2.975, -14.004], [-1.594, 7.106, -14.01], [-6.162, -0.075, -12.459], [-3.054, 2.773, -12.165], [-2.417, -1.414, -12.152], [-5.25, -4.178, -12.137], [-4.622, 2.671, -10.367], [-4.689, -2.722, -10.368], [-3.115, 5.43, -10.338], [-3.05, -0.069, -10.264], [-6.172, -5.301, -10.262], [-1.653, 2.69, -10.249], [-6.209, -0.008, -10.239], [-4.654, 4.48, -9.723], [-4.642, -0.931, -9.701], [-6.19, 1.807, -9.7], [-1.588, 4.494, -9.695], [-6.295, -3.522, -9.612], [-3.126, 1.697, -9.593], [-1.461, -0.854, -9.591], [-4.66, 4.48, -7.801], [-4.653, -0.912, -7.782], [-6.202, 1.801, -7.781], [-1.566, 4.488, -7.776], [-6.223, -3.567, -7.737], [-3.12, 1.773, -7.725], [-1.531, -0.894, -7.723], [-6.211, -0.001, -7.203], [-4.653, -2.689, -7.175], [-3.108, 5.372, -7.173], [-4.666, 2.694, -7.171], [-1.568, 2.704, -7.163], [-7.743, 2.698, -7.161], [-3.111, -0.021, -7.157], [-4.655, -2.691, -5.276], [-6.211, -0.0, -5.288], [-3.108, -0.005, -5.264], [-4.661, 2.694, -5.273], [0.006, 0.002, -5.266], [-1.556, 2.692, -5.267], [-3.109, 5.376, -5.274], [-6.211, -3.584, -4.68], [-1.552, 4.486, -4.682], [-4.663, -0.898, -4.68], [-6.21, 1.79, -4.68], [-1.551, -0.898, -4.68], [-3.108, 1.793, -4.68], [-4.659, 4.483, -4.675], [-6.212, -3.586, -2.781], [-1.553, 4.483, -2.781], [-4.659, -0.897, -2.781], [-6.212, 1.793, -2.781], [-1.553, -0.897, -2.781], [-3.106, 1.793, -2.781], [-4.659, 4.483, -2.781], [-4.659, -2.69, -2.193], [-6.212, 0.0, -2.193], [-3.106, 0.0, -2.193], [-4.659, 2.69, -2.193], [0.0, 0.0, -2.193], [-1.553, 2.69, -2.193], [-3.106, 5.38, -2.193], [-4.659, -2.69, -0.294], [-6.212, 0.0, -0.294], [-3.106, 0.0, -0.294], [-4.659, 2.69, -0.294], [0.0, 0.0, -0.294], [-1.553, 2.69, -0.294], [-3.106, 5.38, -0.294], [-6.212, -3.586, 0.294], [-1.553, 4.483, 0.294], [-4.659, -0.897, 0.294], [-6.212, 1.793, 0.294], [-1.553, -0.897, 0.294], [-3.106, 1.793, 0.294], [-4.659, 4.483, 0.294], [-6.212, -3.586, 2.193], [-1.553, 4.483, 2.193], [-4.659, -0.897, 2.193], [-6.212, 1.793, 2.193], [-1.553, -0.897, 2.193], [-3.106, 1.793, 2.193], [-4.659, 4.483, 2.193], [-4.659, -2.69, 2.781], [-6.212, 0.0, 2.781], [-3.106, 0.0, 2.781], [-4.659, 2.69, 2.781], [0.0, 0.0, 2.781], [-1.553, 2.69, 2.781], [-3.106, 5.38, 2.781], [-4.654, -2.689, 4.681], [-6.212, 0.0, 4.68], [-3.105, -0.002, 4.68], [-4.662, 2.694, 4.682], [0.002, 0.003, 4.68], [-1.556, 2.691, 4.68], [-3.107, 5.375, 4.682], [-6.21, -3.58, 5.267], [-1.552, 4.484, 5.275], [-4.66, -0.897, 5.275], [-6.211, 1.793, 5.274], [-1.549, -0.901, 5.266], [-3.112, 1.792, 5.267], [-4.659, 4.484, 5.289], [-3.123, 1.786, 7.162], [-1.537, -0.907, 7.16], [-6.21, -3.566, 7.162], [-1.55, 4.48, 7.175], [-6.216, 1.793, 7.174], [-4.657, -0.892, 7.175], [-4.659, 4.484, 7.207], [-6.21, -5.356, 7.744], [-1.573, 2.68, 7.747], [-3.086, -0.012, 7.744], [-6.211, 0.001, 7.775], [-4.665, -2.674, 7.786], [-4.669, 2.678, 7.784], [-3.089, 5.378, 7.784], [-6.206, -5.306, 9.628], [-3.043, -0.043, 9.627], [-1.62, 2.661, 9.632], [-6.209, 0.002, 9.684], [-3.067, 5.363, 9.705], [-4.665, -2.651, 9.71], [-4.69, 2.668, 9.705], [-4.658, 4.483, 10.256], [-6.244, -3.526, 10.286], [-1.482, -0.904, 10.274], [-3.146, 1.737, 10.278], [-4.627, -0.845, 10.302], [-1.518, 4.435, 10.303], [-6.27, 1.796, 10.3], [-0.746, 3.189, 12.633], [-3.939, 0.443, 12.617], [-1.51, 7.108, 12.63], [-4.65, 4.482, 12.832], [-5.462, -4.028, 14.513], [-3.111, 2.642, 14.528], [-2.284, -1.338, 14.523], [-6.216, -0.017, 14.609], [-5.438, 2.248, 16.42], [-2.34, 4.912, 16.423], [-4.64, -1.814, 16.414], [-1.548, 0.887, 16.416], [-0.776, 3.117, 18.275], [-3.887, 0.422, 18.268], [-1.556, 7.148, 18.273], [-4.66, 4.456, 18.281], [-6.209, -0.017, 20.134], [-3.121, 2.665, 20.14], [-5.434, -4.036, 20.137], [-2.318, -1.377, 20.144], [-1.552, 0.864, 21.931], [-4.65, -1.785, 21.962], [-2.305, 4.872, 21.964], [-5.477, 2.225, 21.966]]}}], "run_times": ["structure search with the learned potential PET-MAD (158 atoms): 471 s on 16 vCPUs (Intel Xeon).", "r²SCAN relaxation in our DFT code (158 atoms): 189 s on 16 vCPUs (Intel Xeon).", "r²SCAN single point in our DFT code (158 atoms): 532 s on 16 vCPUs (AMD EPYC)."]}